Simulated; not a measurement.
{"formula": "K3SmAc2Te6", "space_group": "C2/m", "property": "refractive index and optical absorption", "method": {"name": "r²SCAN+rVV10 by independent particles, moved to HSE06's gap, without excitons, local fields, phonons or spin–orbit coupling", "program": "our DFT code", "known_error": "We have no test with 4f electrons held in the core, and in our tests on 54 other crystals with direct gaps over 1.2 eV, it missed the refractive index measured below the gap by 3% on average."}, "notes": ["If p, d or f levels of Te form a band edge, spin–orbit coupling mixes them, which can brighten a weak or forbidden transition, though not one that parity forbids, and can shrink the spread between polarisations. The 4f electrons of Sm are held in the core, so every transition from or to them is missing, and the real crystal can absorb light below these onsets.", "The onsets share the error of HSE06's gap. In our tests on six semiconductors with 4f electrons in the core, HSE06's gap was narrower than the measured one, mostly an edge of absorption, by 0.35 eV on average and by up to 0.6.", "Coordinates of k are in the reciprocal axes of the conventional cell.", "The remaining notes are on the crystal's structure and ground state.", "Sm is calculated as trivalent, with its 4f electrons held in the core, so their moment and levels are left out. Its PAW file is pslibrary's, regenerated with an added f projector that was set by agreement with VASP.", "Sm's empty 4f level may really lie below the conduction band, and narrow the gap.", "The gap in r²SCAN+rVV10 is typically 20 to 30% too narrow, by our tests.", "With spin–orbit coupling a gap in r²SCAN+rVV10 is usually too narrow, so it needn't be nearer the real one than the gap without.", "The ground state's values with spin–orbit coupling are our DFT code's without it, plus the changes that VASP finds in r²SCAN, since our DFT code can't add it with our PAW files that hold 4f electrons in the core."], "caution": "Some of these results are doubtful; see the notes after them.", "values": {"refractive_index_at_long_wavelengths": 2.4, "electronic_permittivity": 5.76, "refractive_index_at_589_nm": 2.65, "refractive_index_at_589_nm_by_polarisation": {"at 34° from c": 2.49, "along b": 2.72, "at 50° from a": 2.72}, "birefringence_at_long_wavelengths": 0.139, "birefringence_at_589_nm": 0.228, "abbe_number": null, "onset_of_direct_absorption_at_1_per_μm_eV": 2.8, "onset_above_band_gap_eV": 0.52, "onset_of_direct_absorption_at_10_per_μm_eV": 2.94, "direct_absorption_at_589_nm_per_μm": 0, "efficiency_of_an_ideal_solar_cell_0.5_μm_thick_by_direct_absorption_percent": 6.8}, "structure": {"cell": {"a": 21.184, "b": 4.722, "c": 9.786, "beta": 105.99}, "sites": [["K", "2a", 0, 0, 0], ["K", "4i", 0.3316, 0, 0.6652], ["Sm", "2c", 0, 0, 0.5], ["Ac", "4i", 0.3359, 0, 0.1704], ["Te", "4i", 0.1556, 0, 0.588], ["Te", "4i", 0.1716, 0, 0.0729], ["Te", "4i", 0.498, 0, 0.2787]], "relaxed_in": "r²SCAN+rVV10", "starting_structure": "a calculated one from the Alexandria database"}, "ground_state": {"method": "r²SCAN+rVV10", "program": "our DFT code", "energy_above_hull_meV_per_atom": 9, "magnetic_order_without_4f_moments": "none"}, "notes_on_the_results": {"notes": ["Every transition is moved up by 0.37 eV, which makes the least direct gap 2.42 eV, as in HSE06. The band gap in HSE06 is 2.28 eV, and without phonons nothing is absorbed between the two.", "The transition across r²SCAN+rVV10's least direct gap, at a point near k = (0.44, 0, 0), is weak: its Kane energy 2|p|²/m is 0.04 eV, as a mean over polarisations. The first transition at that point whose mean Kane energy is 1 eV or more lies 0.51 eV higher.", "Direct absorption that is under 1 per μm, but can still matter in a thick piece, begins at the least direct gap of 2.42 eV.", "Some polarisation reaches 1 per μm at 2.79 eV, and at 2.90 eV all of them do, a spread of 0.11 eV. The first polarisation lies along b and the last at 36° from c, 90° apart.", "Up to 9 eV, the mean ε₂, smoothed by 0.1 eV, has peaks of 8.0 at 3.4 eV and 9.5 at 5.7 eV.", "The mean index rises by 0.2881 from 656 to 486 nm, for an Abbe number of 5.7, which doesn't count, since the crystal absorbs at or near those wavelengths.", "Sunlight (AM1.5G) offers 9.2 mA/cm² above the band gap of 2.28 eV, of which a film 500 nm thick on a mirror, with no reflection at its front, absorbs 3.8 by direct transitions. With only the radiative loss of a perfect absorber with that gap, a film's efficiency would be 6.8%.", "Spin–orbit coupling, which is left out, narrows the least direct gap by an estimated 0.27 eV, and may move the onsets by as much.", "The remaining notes are on the crystal's structure and ground state.", "The ground state's band edges weren't searched for again with spin–orbit coupling, so its gap with that may be too wide."]}, "run_times": {"this_property": ["Our DFT code, HSE06 single point with band energies (12 atoms, 15 k-points, bands at 7 k-points): 3.8 min on 32 vCPUs (Intel Xeon).", "Our DFT code, r²SCAN+rVV10 single point with independent-particle optics, 2 runs (12 atoms, 36 k-points): 60 s (1 k-point for the optics, 55 empty bands) and 26 min (108 empty bands, k·p interpolation between the k-points) on 4 vCPUs (Intel Xeon).", "Together these used 3.8 vCPU-hours."]}}